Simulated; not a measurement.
{"formula": "MgBi", "space_group": "P2_12_12_1", "property": "Bader charges", "method": {"name": "r²SCAN+rVV10, with Bader's analysis of the density", "program": "our DFT code", "known_error": "In our tests on over 100 crystals, our DFT code's and VASP's mean charges of an element differed by 0.01 e in the median, and by about 0.3 e at most, in perchlorates, where our DFT code's match a calculation with all the electrons."}, "notes": ["Sites are numbered by element in the order of the structure's list, and are given only where an element's atoms differ by 0.05 e or more.", "A Bader charge is not an oxidation state: in a salt it's usually smaller, and in an alloy it also counts how the atoms share the space.", "Our own script averages the atoms' charges, and gives any maximum of the density on a bond between two like atoms of a non-metal or metalloid to those atoms.", "The values leave out spin–orbit coupling.", "The remaining notes are on the crystal's structure and ground state.", "Without spin–orbit coupling, the gap in r²SCAN+rVV10 of a compound of Pb, Bi or Po can be far wider than the real one, as it is in PbTe and Bi₂Te₃.", "With spin–orbit coupling a gap in r²SCAN+rVV10 is usually too narrow, so it needn't be nearer the real one than the gap without."], "caution": "The crystal's structure or ground state is in some doubt; see the notes after the results.", "structure": {"cell": {"a": 5.027, "b": 8.038, "c": 11.766}, "sites": [["Mg", "4a", 0.0637, 0.1554, 0.0632], ["Mg", "4a", 0.1483, 0.2812, 0.3336], ["Bi", "4a", 0.08, 0.5146, 0.0105], ["Bi", "4a", 0.1726, 0.0391, 0.7413]], "relaxed_in": "r²SCAN+rVV10", "starting_structure": "a calculated one from the Alexandria database"}, "values": {"mean_charges_e": {"Mg": 1.49, "Bi": -1.49}, "charges_of_unlike_sites_e": {"Bi1": -1.61, "Bi2": -1.37}, "mean_basin_volumes_Å3": {"Mg": 8.6, "Bi": 50.8}}, "ground_state": {"method": "r²SCAN+rVV10", "program": "our DFT code", "energy_above_hull_meV_per_atom": 71, "magnetic_order": "none"}, "notes_on_the_results": {"notes": ["The remaining notes are on the crystal's structure and ground state.", "Learned potentials relaxed some other structures of this formula and put them higher, and DFT didn't calculate them, so one may still be lower."]}, "run_times": {"this_property": ["Our DFT code, r²SCAN+rVV10 single point with Bader charges (16 atoms, 96 k-points): 35 s on 16 vCPUs (Intel Xeon)."]}}